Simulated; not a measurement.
{"formula": "Eu2BN2I", "space_group": "P2_1/m", "property": "effective masses", "method": {"name": "r²SCAN without spin–orbit coupling or phonons, as the bare bands' conductivity masses, averaged over each edge's carriers at 300 K", "program": "The DFT code and BoltzTraP2 26.3.1", "known_error": "We have no test on magnets or on bands as narrow as its holes', whose masses depend strongly on the functional, and whose real carriers often hop as small polarons."}, "notes": ["A carrier's mass is the harmonic mean over directions.", "The distance to the next band is the least at one k-point, among the states within 0.1 eV of the edge.", "A density-of-states mass is that of one band with both spins which would hold as many carriers.", "The moments are held in their order, which a real crystal may have lost at 300 K. Another order, even of nearly the same energy, can halve or double a heavy mass.", "Values are capped at 50 mₑ. A heavier mass is only rough, and the interpolation's noise can make it far too light.", "r²SCAN puts europium's filled 4f states too high, so the holes here may be theirs where a real crystal's aren't.", "Coordinates of k are in the reciprocal axes of the conventional cell.", "The remaining notes are on the crystal's structure and ground state.", "r²SCAN can make the volume of a compound of divalent Eu 5% too small.", "r²SCAN puts europium's filled 4f states too high, so the real gap may be much wider than r²SCAN's.", "The ground state's two gaps alone don't show whether spin–orbit coupling has inverted the bands.", "With spin–orbit coupling a gap in r²SCAN is usually too narrow, unless the bands are inverted, so it needn't be nearer the real one than the gap without.", "r²SCAN can choose the wrong magnetic order, or give one to a crystal that really has none."], "caution": "Some of these results are doubtful; see the notes after them.", "values": {"electron_mass_mₑ": 0.47, "electron_masses_by_direction_mₑ": {"along b": 0.38, "at 6° from [101]": 0.44, "at 8° from [10−1]": 0.68}, "electron_density_of_states_mass_mₑ": 0.3, "effective_density_of_conduction_states_at_300_K_per_cm3": 4.1e+18, "conduction_bottom_at": "Γ", "distance_to_the_next_conduction_band_of_its_spin_eV": 0.49, "distance_to_the_conduction_bottom_of_the_other_spin_eV": 0.18, "hole_mass_mₑ": 36, "hole_masses_by_direction_mₑ": {"along b": 22, "at 8° from a": 40, "at 8° from the normal to the ab plane": "over 50"}, "hole_density_of_states_mass_mₑ": 17, "effective_density_of_valence_states_at_300_K_per_cm3": 1.8e+21, "valence_top_at": "near k = (0.04, 0.28, 0.17)", "distance_to_the_next_valence_band_of_its_spin_eV": 0.0, "distance_to_the_valence_top_of_the_other_spin_eV": 2.94}, "structure": {"cell": {"a": 10.22, "b": 4.117, "c": 13.045, "beta": 91.71}, "sites": [["Eu", "2e", 0.0782, 0.25, 0.4029], ["Eu", "2e", 0.1953, 0.25, 0.8858], ["Eu", "2e", 0.6015, 0.25, 0.3258], ["Eu", "2e", 0.6551, 0.25, 0.8659], ["B", "2e", 0.1619, 0.25, 0.648], ["B", "2e", 0.5801, 0.25, 0.102], ["N", "2e", 0.0524, 0.25, 0.5892], ["N", "2e", 0.2712, 0.25, 0.7081], ["N", "2e", 0.4743, 0.25, 0.1604], ["N", "2e", 0.6927, 0.25, 0.0516], ["I", "2e", 0.076, 0.25, 0.1417], ["I", "2e", 0.6527, 0.25, 0.5951]], "relaxed_in": "r²SCAN", "starting_structure": "a calculated one from the Materials Project"}, "ground_state": {"method": "r²SCAN", "program": "dft", "energy_above_hull_meV_per_atom": 0, "magnetic_order": "ferromagnetic"}, "notes_on_the_results": {"notes": ["Spin–orbit coupling, which is left out, takes much of r²SCAN's gap, so the real masses may be far from these, and even several times lighter.", "Holes, whose edge lies at a point near k = (0.04, 0.28, 0.17): 22.5 mₑ along b, 40.5 at 8° from a and 68 at 8° from the normal to the ab plane, with a harmonic mean of 35.8. Their density-of-states mass, that of one band with both spins which would hold as many carriers as all their valleys do, is 17.1 mₑ. At the edge's own wavevector, the next band of its spin lies 0.02 eV lower. Among the states within 0.1 eV of the edge, that vertical distance falls to zero. The other spin's edge lies about 2.94 eV lower.", "The gap of these bands, 0.37 eV, is well under HSE06's, 1.91, so their edges may be other states than the real ones, or have other shapes.", "The interpolation failed our checks on a uniform k-mesh of 108 points, so these masses are from one of 252, with any finer points near the band edges."]}, "run_times": {"this_property": ["r²SCAN single point with band energies, 20 runs (24 atoms, 80 k-points, spin-polarised): from 34 s (bands at 1 k-point) to 2.7 min (bands at 160 k-points) on 16 vCPUs (AMD EPYC), summing to 37 min.", "BoltzTraP2, band interpolation and Boltzmann transport (24 atoms, 59 bands, 285 irreducible k-points): 38 s on 4 vCPUs (Intel Xeon).", "BoltzTraP2, band interpolation and Boltzmann transport (24 atoms, 59 bands, 1,001 irreducible k-points): 1.8 min on 32 vCPUs (AMD EPYC).", "Together these used 11 vCPU-hours."]}}